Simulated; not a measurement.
{"formula": "CsCaCl3", "space_group": "Pm-3m", "property": "a U for most anions' p and metals' d shells, and the gap", "method": {"name": "ACBN0, starting from the crystal as relaxed in r²SCAN+rVV10", "program": "Octopus 16.4; Quantum ESPRESSO 7.5", "run_in": "PBEsol+U by ACBN0", "as_run": ["Octopus calculated a U, less its J, for each shell below, from its own orbitals and occupations by ACBN0, self-consistently in PBEsol, without spin or spin–orbit coupling and with no atom moved."], "by_quantity": ["band gap: PBEsol with ACBN0's U's"], "in_general": "ACBN0 gives most anions' p shells and most metals' filled or filling d shells a U, from their Hartree–Fock energy, self-consistently in PBEsol without spin–orbit coupling. Its orbitals aren't orthogonalised, which can change gaps by 1 eV. A magnet starts from its ground state's order, and its orbitals' states aren't searched. On 67 crystals, four magnetic, our tests missed measured gaps by 0.5 eV on average, and by up to 2.4. Octopus calculates the U's and the bands, and Quantum ESPRESSO checks the gap with the same U's. Our own scripts read the gaps from them."}, "notes": ["Octopus calculated a U, less its J, for each shell below, from its own orbitals and occupations by ACBN0, self-consistently in PBEsol, without spin or spin–orbit coupling and with no atom moved.", "Hubbard U: Cl 3p 5.95 eV. No other shell gets one. A state counts towards a U by its share on that shell, so the U is smaller, often by half, where the shell's band mixes with another.", "The band edges were sought on the k-mesh, and at the ground state's own edges and nearest valleys."], "values": {"band_gap_by_ACBN0_in_eV": 7.64, "mean_U_of_the_most_electronegative_anion's_p_shell_by_ACBN0_in_eV": 6.0}, "structure": {"cell": {"a": 5.367}, "sites": [["Cs", "1a", 0, 0, 0], ["Ca", "1b", 0.5, 0.5, 0.5], ["Cl", "3c", 0, 0.5, 0.5]], "relaxed_in": "r²SCAN+rVV10", "starting_structure": "the ideal cubic perovskite, at the Materials Project's calculated volume"}, "notes_on_the_results": {"notes": ["Band gap: those U's give 7.64 eV (Quantum ESPRESSO, which checks it, gives 7.65 eV). It is indirect, and the least direct one is 7.76 eV. In plain PBEsol, on the same structure, the gap is 5.33 eV."]}, "run_times": {"this_calculation": ["Octopus, PBEsol ACBN0 self-consistent DFT+U ground state with a second run without U (5 atoms, 4×4×4 k-mesh, 32×32×32 real-space grid): 2.5 min on 16 vCPUs (AMD EPYC)."]}}